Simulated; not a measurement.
{"material": "Hf0.5Zr0.5O2 with Ce on 6.25% of the cation sites, as a (001) film at +2% biaxial strain", "wanted": "its permittivity, stiffness and piezoelectric constants", "series": ["Hf0.5Zr0.5O2 with 2 X on cation sites, in a cell of 32 formula units, as a (001) film at +2% strain: the element X changes", "Hf0.5Zr0.5O2 with 2 Ce on cation sites, in a cell of 32 formula units, as a (001) film: the strain changes", "Fluorite oxides with 2 Ce on cation sites, in a cell of 32 formula units, as a (001) film at +2% strain: the host changes", "Hf0.5Zr0.5O2 with n Ce on cation sites, in a cell of 32 formula units, as a (001) film at +2% strain: the number n changes"], "method": "Plane-wave PAW DFT in our DFT code, at 0 K, in a neutral periodic cell of 32 formula units, Hf15Zr15Ce2O64, with a smooth cutoff centred at 570 eV (510 in HSE06). Structures were searched with the learned potential PET-MAD, and relaxed on the forces of r²SCAN+rVV10. The cations are in one fixed quasi-random arrangement. The search for the tetragonal phase leans against forms in which Hf and Zr lose their eighth bond, so such a form can lie lower. The film is a bulk cell with no surfaces, whose plane is held at this strain from the same composition's stress-free polar phase (positive is tensile). It can stretch and shear out of that plane. The other phases are clamped to that plane, each in the lowest of the orientations that fit it best. One that wasn't found may last in an orientation that fits less well. Values in r²SCAN, PBEsol and LDA are each relaxed again in that functional, on its own lattice. Gaps are between the last filled and the first empty level on four k-points that include Γ, after a search for lower electronic states, and HSE06's are on the r²SCAN+rVV10 structures. Optical permittivities and Born charges are by perturbation theory, on k-points that our DFT code refines. The ions' harmonic response, the stiffness and the Berry phases are by finite differences on the k-point (¼, ¼, ¼).", "definitions": "Permittivities are relative and at fixed strain, stiffnesses are at fixed field, and piezoelectric constants are the proper ones. All are those of one domain, with no part from moving walls, hopping defects or a change of phase. Axes 1, 2 and 3 are x, y and z, which lie along or near each cell's a, b and c. In the polar phase a is the long axis, and c points along the polarisation as counted from the fluorite structure. The tetragonal phase has a cell like the fluorite's, and its fourfold axis is that of its largest shift, which is usually a. d33f is along the normal of the film, with the plane across it clamped. A mean is a third of the trace. Stiffnesses are the slopes of the stress in the strained state, and C13 is that of σ3. The effective polar frequency is that at which one vibration with all the Born charges' strength would give the ions' part of the permittivity. The shifts are means along axis 3, for a field or a strain along it, and linearity is tested only there. Coordinations are Hoppe's effective ones.", "known_errors": ["Mean errors of r²SCAN+rVV10 against measurements at room temperature, with marks that were set beforehand: monoclinic and polar fluorites' static permittivity, 17% on 4 values (mark 25%); bulk yttria-stabilised zirconia's static permittivity, 21% on 4 values (mark 20%) and 44% on 1 change with doping, which misses; doped tetragonal and cubic films' static permittivity, 41% on 6 values (mark 25%), which misses; yttria-stabilised zirconia's optical permittivity, 9% on 1 value (mark 10%).", "For HfO2 and its alloys alone, the sizes were off by these amounts: static permittivity −31 to +145% (8 values).", "For ZrO2 and its alloys alone, the sizes were off by these amounts: static permittivity −11 to +27% (6 values); optical permittivity +9% (1 value).", "Laboratories differ by up to about half on these permittivities. Stiffnesses, piezoelectric constants, strained films and uncompensated vacancies weren't checked against measurements.", "Against denser k-meshes, in one or two doped cells, the semilocal permittivities, stiffnesses and e33 moved by 0.2% at most, and the shears' e by under 2%, but the one k-point splits tetragonal HfO2's two equal principal values by up to 6%.", "In 16 polar cells VASP, along our DFT code's patterns of shifts, differed on average by 2.9% in the ions' part of ε33, 3.7% in e33 and 0.6% in C33.", "In 3 doped hafnias, the standard deviation between two or three quasi-random arrangements was 0 to 2% in the monoclinic phase's mean static permittivity, 1 to 5% in the polar one's, 18 to 39% in the tetragonal one's and 7 to 43% in e33.", "In 5 doped zirconias, the standard deviation between two or three quasi-random arrangements was 0 to 1% in the monoclinic phase's mean static permittivity, 1 to 10% in the polar one's, 2 to 7% in the tetragonal one's and 3 to 32% in e33."], "phases": {"polar orthorhombic (Pca2₁)": {"mean_static_permittivity": {"r²SCAN+rVV10": 26.6, "r²SCAN": 27.8, "PBEsol": 28.2, "LDA": 26.2}, "static_permittivity_normal_to_the_film": {"r²SCAN+rVV10": 27.5, "r²SCAN": 28.8, "PBEsol": 28.6, "LDA": 26.4}, "static_permittivity_11_22_33": {"r²SCAN+rVV10": [22.2, 30.0, 27.5], "r²SCAN": [22.5, 32.1, 28.8], "PBEsol": [23.8, 32.4, 28.6], "LDA": [22.7, 29.6, 26.4]}, "mean_optical_permittivity": {"r²SCAN+rVV10": 5.03, "r²SCAN": 5.0, "PBEsol": 5.5, "LDA": 5.51}, "e33_C_per_m2": {"r²SCAN+rVV10": -2.24, "r²SCAN": -2.18, "PBEsol": -2.14, "LDA": -2.25}, "e31_C_per_m2": {"r²SCAN+rVV10": -2.94, "r²SCAN": -3.5, "PBEsol": -2.81, "LDA": -2.17}, "e32_C_per_m2": {"r²SCAN+rVV10": -2.02, "r²SCAN": -2.14, "PBEsol": -1.94, "LDA": -1.76}, "e15_C_per_m2": {"r²SCAN+rVV10": -0.52, "r²SCAN": -0.63, "PBEsol": -0.52, "LDA": -0.38}, "e24_C_per_m2": {"r²SCAN+rVV10": 0.49, "r²SCAN": 0.44, "PBEsol": 0.54, "LDA": 0.58}, "d33f_pm_per_V": {"r²SCAN+rVV10": -6.52, "r²SCAN": -6.31, "PBEsol": -6.47, "LDA": -6.61}, "C11_C22_C33_GPa": {"r²SCAN+rVV10": [253, 366, 348], "r²SCAN": [201, 359, 349], "PBEsol": [249, 352, 335], "LDA": [310, 375, 344]}, "C23_C13_C12_GPa": {"r²SCAN+rVV10": [111, 73, 80], "r²SCAN": [109, 56, 59], "PBEsol": [110, 77, 82], "LDA": [120, 99, 110]}, "C44_C55_C66_GPa": {"r²SCAN+rVV10": [84, 69, 102], "r²SCAN": [82, 57, 94], "PBEsol": [79, 64, 97], "LDA": [85, 78, 109]}, "gap_eV": {"r²SCAN+rVV10": 2.27, "r²SCAN": 2.24, "PBEsol": 2.0, "LDA": 2.05, "HSE06": 3.85}, "lattice_constants_A": {"r²SCAN+rVV10": [5.376, 5.168, 5.032], "r²SCAN": [5.392, 5.18, 5.051], "PBEsol": [5.366, 5.162, 5.022], "LDA": [5.319, 5.125, 4.975]}, "what_explains_them_in_r²SCAN+rVV10": {"angles_deg": [89.6, 90.1, 90.0], "volume_per_cation_site_A3": 34.95, "density_g_per_cm3": 7.944, "by_element": {"Ce": {"coordination": 6.7, "bond_A": 2.281, "bader_charge_e": 2.42, "mean_born_charge_e": 5.48, "shift_against_O_pm_per_MV_per_cm": 1.15, "shift_against_O_pm_per_percent_of_strain": -2.05}, "Hf": {"coordination": 6.6, "bond_A": 2.146, "bader_charge_e": 2.73, "mean_born_charge_e": 5.28, "shift_against_O_pm_per_MV_per_cm": 0.91, "shift_against_O_pm_per_percent_of_strain": -1.44}, "Zr": {"coordination": 6.6, "bond_A": 2.158, "bader_charge_e": 2.69, "mean_born_charge_e": 5.35, "shift_against_O_pm_per_MV_per_cm": 0.96, "shift_against_O_pm_per_percent_of_strain": -1.48}, "O": {"coordination": 3.3, "bond_A": 2.157, "bader_charge_e": -1.35, "mean_born_charge_e": -2.66}}, "mean_stress_in_the_plane_GPa": 8.1, "anions'_mean_polar_shift_A": 0.257, "effective_polar_frequency_per_cm": 279, "ions'_part_of_the_permittivity_33": {"linear": 22.5, "between fields of ±1 MV/cm": 22.5}, "with_the_ions_clamped": {"e33_C_per_m2": 0.6, "C33_GPa": 412}, "ions'_part_of_e33_C_per_m2": {"linear": -2.83, "between strains of ±0.5%": -2.83}}}, "tetragonal (P4₂/nmc)": {"not_found": "It relaxed to a structure nearer to the monoclinic phase. It ended 0.07 Å rms from the pure monoclinic phase, with 0 atoms over 0.7 Å from its sites, and 9% of the way to the tetragonal phase."}, "monoclinic (P2₁/c)": {"orientation": "It has its long axis (when stress-free) in the film's plane and its twofold axis in the film's plane.", "mean_static_permittivity": {"r²SCAN+rVV10": 19.3, "r²SCAN": 19.8, "PBEsol": 20.2, "LDA": 19.1}, "static_permittivity_normal_to_the_film": {"r²SCAN+rVV10": 21.9, "r²SCAN": 22.3, "PBEsol": 22.9, "LDA": 21.8}, "static_permittivity's_principal_values": {"r²SCAN+rVV10": [16.4, 19.6, 21.9], "r²SCAN": [16.8, 20.1, 22.4], "PBEsol": [17.2, 20.4, 23.0], "LDA": [16.3, 19.4, 21.8]}, "mean_optical_permittivity": {"r²SCAN+rVV10": 4.83, "r²SCAN": 4.81, "PBEsol": 5.25, "LDA": 5.26}, "gap_eV": {"r²SCAN+rVV10": 2.45, "r²SCAN": 2.42, "PBEsol": 2.18, "LDA": 2.23, "HSE06": 4.07}, "lattice_constants_A": {"r²SCAN+rVV10": [5.376, 5.168, 5.162], "r²SCAN": [5.392, 5.18, 5.174], "PBEsol": [5.366, 5.162, 5.157], "LDA": [5.319, 5.125, 5.116]}, "what_explains_them_in_r²SCAN+rVV10": {"angles_deg": [90.0, 99.4, 90.0], "volume_per_cation_site_A3": 35.37, "density_g_per_cm3": 7.849, "by_element": {"Ce": {"coordination": 6.6, "bond_A": 2.247, "bader_charge_e": 2.41, "mean_born_charge_e": 5.46, "shift_against_O_pm_per_MV_per_cm": 0.68}, "Hf": {"coordination": 6.7, "bond_A": 2.128, "bader_charge_e": 2.72, "mean_born_charge_e": 5.22, "shift_against_O_pm_per_MV_per_cm": 0.63}, "Zr": {"coordination": 6.7, "bond_A": 2.142, "bader_charge_e": 2.68, "mean_born_charge_e": 5.28, "shift_against_O_pm_per_MV_per_cm": 0.66}, "O": {"coordination": 3.4, "bond_A": 2.142, "bader_charge_e": -1.34, "mean_born_charge_e": -2.63}}, "mean_stress_in_the_plane_GPa": 0.0, "effective_polar_frequency_per_cm": 339, "ions'_part_of_the_permittivity_33": {"linear": 16.9, "between fields of ±1 MV/cm": 16.9}}}}, "changes": {"from": "Hf0.5Zr0.5O2 with Ce on 6.25% of the cation sites, as a (001) film at 0% biaxial strain", "the polar phase's static permittivity normal to the film": {"r²SCAN+rVV10": 2.0, "r²SCAN": 2.5, "PBEsol": 2.1, "LDA": 1.5, "methods_agree_on_the_sign": "yes"}, "the polar phase's e33, in C/m²": {"r²SCAN+rVV10": -0.64, "r²SCAN": -0.75, "PBEsol": -0.63, "LDA": -0.55, "methods_agree_on_the_sign": "yes"}, "the polar phase's d33 with its plane clamped, in pm/V": {"r²SCAN+rVV10": -2.28, "r²SCAN": -2.56, "PBEsol": -2.34, "LDA": -2.1, "methods_agree_on_the_sign": "yes"}}, "r²SCAN+rVV10_structure_of_the_polar_phase": {"cell_A": [[10.752, 0.0, 0.0], [0.0, 10.336, 0.0], [-0.011, 0.062, 10.063]], "fractional_positions": {"Ce": "0.9902 0.9989 0.9956; 0.7592 0.4978 0.7465", "Hf": "0.9850 0.9913 0.4999; 0.0179 0.7564 0.2492; 0.9859 0.4922 0.4964; 0.0158 0.2608 0.7485; 0.7339 0.7588 0.4975; 0.7325 0.2535 0.4969; 0.5153 0.7589 0.7527; 0.5153 0.7563 0.2492; 0.4838 0.4930 0.0011; 0.4841 0.4903 0.5007; 0.5131 0.2544 0.7499; 0.2665 0.9918 0.2510; 0.2372 0.7546 0.9999; 0.2354 0.7567 0.4995; 0.2351 0.2609 0.0020", "Zr": "0.0178 0.7549 0.7460; 0.9877 0.4913 0.0029; 0.0147 0.2593 0.2546; 0.7618 0.9930 0.7466; 0.7649 0.9913 0.2532; 0.7354 0.7607 0.0056; 0.7649 0.4933 0.2490; 0.7328 0.2586 0.9998; 0.4841 0.9934 0.0017; 0.4838 0.9900 0.5007; 0.5137 0.2572 0.2501; 0.2649 0.9906 0.7514; 0.2663 0.4917 0.7493; 0.2663 0.4938 0.2520; 0.2344 0.2546 0.5007", "O": "0.8586 0.8592 0.8730; 0.8893 0.8582 0.6244; 0.8624 0.8582 0.3776; 0.8838 0.8519 0.1305; 0.9383 0.5946 0.8256; 0.8270 0.5975 0.5600; 0.9368 0.5900 0.3176; 0.8170 0.5902 0.0685; 0.8692 0.3507 0.8783; 0.8903 0.3559 0.6207; 0.8599 0.3589 0.3764; 0.8888 0.3612 0.1285; 0.9254 0.0956 0.8075; 0.8148 0.0881 0.5636; 0.9339 0.0908 0.3216; 0.8128 0.0962 0.0780; 0.6092 0.8958 0.8758; 0.6367 0.8852 0.6254; 0.6106 0.8876 0.3767; 0.6367 0.8921 0.1280; 0.6786 0.6691 0.8297; 0.5761 0.6468 0.5819; 0.6837 0.6592 0.3226; 0.5679 0.6558 0.0767; 0.6039 0.3849 0.8784; 0.6311 0.3802 0.6203; 0.6108 0.3905 0.3746; 0.6375 0.3918 0.1249; 0.6796 0.1578 0.8222; 0.5677 0.1506 0.5756; 0.6805 0.1565 0.3240; 0.5653 0.1578 0.0741; 0.3639 0.8559 0.8757; 0.3883 0.8548 0.6250; 0.3604 0.8573 0.3750; 0.3899 0.8587 0.1263; 0.4353 0.5916 0.8248; 0.3214 0.5920 0.5714; 0.4348 0.5933 0.3257; 0.3210 0.5929 0.0743; 0.3601 0.3576 0.8750; 0.3881 0.3565 0.6252; 0.3619 0.3590 0.3758; 0.3878 0.3590 0.1246; 0.4281 0.0928 0.8237; 0.3175 0.0906 0.5748; 0.4314 0.0910 0.3234; 0.3146 0.0930 0.0749; 0.1197 0.8815 0.8706; 0.1395 0.8896 0.6224; 0.1107 0.8899 0.3755; 0.1458 0.8841 0.1292; 0.1862 0.6532 0.8248; 0.0728 0.6534 0.5726; 0.1836 0.6572 0.3248; 0.0699 0.6584 0.0734; 0.1139 0.3890 0.8763; 0.1379 0.3885 0.6261; 0.1124 0.3907 0.3770; 0.1408 0.3961 0.1266; 0.1745 0.1499 0.8320; 0.0676 0.1551 0.5737; 0.1828 0.1552 0.3248; 0.0703 0.1714 0.0786"}}, "run_times": ["one phase's search with PET-MAD, and its r²SCAN+rVV10 relaxations in our DFT code, 6 runs (96 atoms): 213 to 394 s each on 4 vCPUs (AMD EPYC).", "one phase's r²SCAN+rVV10 relaxations in our DFT code as a clamped film, with starts and steps from PET-MAD, 3 runs (96 atoms): 213 to 303 s each on 4 vCPUs (AMD EPYC).", "r²SCAN+rVV10 relaxations and responses to fields and strains, for 2 phases, in our DFT code (96 atoms): 3,528 s on 16 vCPUs (Intel Xeon).", "the phases relaxed again in r²SCAN, in our DFT code, with steps from PET-MAD (96 atoms): 148 s on 8 vCPUs (AMD EPYC).", "r²SCAN relaxations and responses to fields and strains, for 2 phases, in our DFT code (96 atoms): 3,099 s on 16 vCPUs (Intel Xeon).", "the phases relaxed again in PBEsol, in our DFT code, with steps from PET-MAD (96 atoms): 201 s on 8 vCPUs (Intel Xeon).", "PBEsol relaxations and responses to fields and strains, for 2 phases, in our DFT code (96 atoms): 1,882 s on 16 vCPUs (Intel Xeon).", "the phases relaxed again in LDA, in our DFT code, with steps from PET-MAD (96 atoms): 118 s on 8 vCPUs (AMD EPYC).", "LDA relaxations and responses to fields and strains, for 2 phases, in our DFT code (96 atoms): 1,929 s on 16 vCPUs (AMD EPYC 9755).", "HSE06 single points in our DFT code, with a search for lower electronic states (96 atoms): 1,049 s on 16 vCPUs (AMD EPYC)."]}